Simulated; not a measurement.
{"formula": "SrBiCoRuO6", "space_group": "Pc", "property": "magnetic ordering temperature, exchange couplings and magnons", "method": {"name": "r²SCAN linear response, with a classical Monte Carlo", "program": "The DFT code and UppASD 6.0.2"}, "notes": ["These values belong to the calculated collinear order, which may well not be the real one, and another order would have others.", "The spins are turned slightly, with all the electrons free to relax, and the energy is mapped on E = −Σ J e·e over pairs of unit vectors, so a positive J favours parallel spins.", "The response leaves out the U with which the crystal was relaxed.", "The model leaves out anisotropy, which can hold a collinear order against a small gain.", "The Curie–Weiss temperature is much rougher than an ordering temperature, and can have the wrong sign where couplings compete.", "A coupling's neighbours are the number of such pairs that an atom of its first site has, on average.", "With the same couplings, quantum spins S would have mean-field and Curie–Weiss temperatures (S + 1)/S times as large as these classical ones.", "An element's sites are numbered as they come in the structure.", "The values leave out spin–orbit coupling.", "The remaining notes are on the crystal's structure and ground state.", "The magnetic orders were compared without spin–orbit coupling, which is strong on Ru, and can change which is lowest.", "r²SCAN+U can choose the wrong magnetic order, or give one to a crystal that really has none."], "caution": "Some of these results are doubtful; see the notes after them.", "structure": {"cell": {"a": 5.672, "b": 5.564, "c": 9.691, "beta": 125.78}, "sites": [["Sr", "2a", 0, 0.2363, 0], ["Bi", "2a", 0.484, 0.2022, 0.4968], ["Co", "2a", 0.7478, 0.2644, 0.2493], ["Ru", "2a", 0.2445, 0.2584, 0.7467], ["O", "2a", 0.0314, 0.4689, 0.7906], ["O", "2a", 0.074, 0.0316, 0.2872], ["O", "2a", 0.4375, 0.4849, 0.2229], ["O", "2a", 0.4717, 0.0332, 0.7007], ["O", "2a", 0.559, 0.1964, 0.9913], ["O", "2a", 0.9258, 0.2382, 0.5075]], "relaxed_in": "r²SCAN+U (U = 2.3 eV on Co)", "starting_structure": "a calculated one from the Materials Project"}, "values": {"neel_temperature_K": null, "mean_field_temperature_K": null, "curie_weiss_temperature_K": -25, "model_keeps_the_order": false, "magnon_bandwidth_meV": null, "mean_spins_with_what_they_induce_μB": {"Co": 2.96, "Ru": 2.82}, "chief_couplings": [{"pair": "Co–Ru", "distance_Å": 3.89, "neighbours": 2, "spins": "parallel", "J_meV": 15.8}, {"pair": "Co–Ru", "distance_Å": 3.91, "neighbours": 1, "spins": "opposed", "J_meV": -16.9}, {"pair": "Co–Ru", "distance_Å": 3.95, "neighbours": 1, "spins": "opposed", "J_meV": -12.2}, {"pair": "Co–Ru", "distance_Å": 4.06, "neighbours": 1, "spins": "parallel", "J_meV": 5.5}, {"pair": "Co–Ru", "distance_Å": 4.06, "neighbours": 1, "spins": "parallel", "J_meV": -0.6}, {"pair": "Ru–Ru", "distance_Å": 5.64, "neighbours": 2, "spins": "opposed", "J_meV": -1.6}, {"pair": "Ru–Ru", "distance_Å": 5.64, "neighbours": 2, "spins": "opposed", "J_meV": -1.2}, {"pair": "Ru–Ru", "distance_Å": 5.67, "neighbours": 2, "spins": "parallel", "J_meV": 1.8}, {"pair": "Co–Co", "distance_Å": 7.95, "neighbours": 4, "spins": "parallel", "J_meV": -3.5}]}, "ground_state": {"method": "r²SCAN+U", "program": "dft", "energy_above_hull_meV_per_atom": 10, "magnetic_order": "antiferromagnetic"}, "notes_on_the_results": {"notes": ["In this calculation it is an insulator. The moments on O2 (0.10 μB), O1 (0.28 μB), O4 (0.11 μB) and O3 (0.29 μB) count as induced, and not as spins. Induced moments are by Hirshfeld's partitioning.", "All of one atom's couplings add up to: Co +50.7, Ru +74.9 meV. In such a sum each counts as positive where it favours this order. The model fades them out between 7 and 14 Å, and each sum is of the faded ones, though the chief couplings are given whole. In the model, parallel spins lie 34 meV per spin above this order, with the structure held.", "Cooled in UppASD, the model ends in a spiral or canted state, 1.1 meV per spin below this order. That gain is 3.3% of the cooled state's energy. In that state the Co–Ru pairs at 4.06 Å that are parallel in this order have a mean cosine of −0.29, and the Co–Co pairs at 7.95 Å that are parallel in this order have a mean cosine of −0.50.", "In a classical Monte Carlo (UppASD) the cooled state orders at 127 K, against 251 K in mean field. Since that state isn't the collinear order that was calculated, neither of its temperatures is given as a value. Couplings from small turns may not hold so far from the calculated order, so they suggest only that turning some spins would lower it.", "The response is on a k-mesh of 108 points, with a smearing of 0.05 eV.", "The remaining notes are on the crystal's structure and ground state.", "The crystal's relaxation moved far from the starting structure.", "The crystal has moments on Ru, which has no U, and in our tests on such compounds the gap in r²SCAN+U was typically a third of HSE06's."]}, "run_times": {"this_property": ["r²SCAN single point (20 atoms, 75 k-points, spin-polarised, light settings): 46 s on 16 vCPUs (AMD EPYC).", "r²SCAN single point with exchange couplings (20 atoms, 108 k-points, spin-polarised): 7.7 min on 16 vCPUs (Intel Xeon).", "UppASD, classical Heisenberg Monte Carlo temperature scan with the model's ground state (4 spins and 356 couplings per cell, supercells of some thousands of spins): 3.0 min on 2 vCPUs (AMD EPYC).", "Together these used 2.3 vCPU-hours."]}}